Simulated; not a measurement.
{"material": "amorphous Ca₀.₅Si₀.₅O₀.₉₁N₀.₃₉ on GaN", "family": "amorphous insulators on GaN and silicon carbide", "design": {"channel": "GaN", "host": "Si", "guest": "Ca", "share": 0.5, "nitrogen": 0.3}, "what": "one cell of amorphous Ca₀.₅Si₀.₅O₀.₉₁N₀.₃₉", "formula": "Ca26N20O48Si26", "method": "Quenched from the melt with the learned potential PET-MAD, which also gave the vibrations, and relaxed with its cell in r²SCAN (our DFT code). The gap with vibrations is from one snapshot, so its difference from the gap at rest is noisy. A gap is at Γ. It passes over one filled level for every 20 anions, and up to as many empty ones that are spread over fewer than ten atoms. The optical permittivity is from r²SCAN in VASP.", "check_against_measurements": {"summary": "Barriers for holes were compared with 18 photoemission values from three groups, mostly of simple oxides on GaN. A change of insulator within one group's values was 0.63 eV off, against 1.03 eV for predicting no change, but among the metal oxides alone it was hardly better than predicting no change. Barriers for electrons failed the same check (1.6 eV off, no better than no change), and oxynitrides, the interface's own dipole and the other properties are unchecked.", "properties": {"barrier for holes": {"bar": "missed, with an error in a change of 0.63 eV, where 0.5 was allowed and predicting no change gives 1.03", "least_change_taken_as_resolved": "0.65 eV"}}, "failed": {"barrier for electrons": "an error in a change of 1.63 eV, against a bar of 0.50 and 1.60 for predicting no change"}}, "known_limit": "Against 12 measured cases on GaN and SiC, ten of this method's conduction edges were within about 0.8 eV, as often high as low. MgO's was about 3 eV too low, and that of an oxide of Al and Ti 1.5 eV too high. So a change in the barrier for electrons between insulators was no better than predicting none.", "caveats": ["By our own rule, a cell is partly crystallised if its cations' strongest Bragg peak is over half a perfect crystal's. Glassy ones have 0.15 to 0.4 of it, and some lie between.", "The hybrid's gaps of these glasses can miss those of real films by about 2 eV either way. Silica's is 9.9 eV against a measured 8.9 (Afanas'ev and Stesmans, 2000), and MgO's barriers on GaN are 2.3 eV for holes and 0.1 for electrons, against a measured 1.2 and 2.8 (Supardan and colleagues, 2019)."], "quench_ps": 13.8, "partly_crystallised": false, "density_g_cm3": 2.582, "optical_permittivity_zz": 2.903, "gap_ev": {"r2scan": 3.327, "hse06": 4.141, "dielectric_dependent_pbe0": 5.624, "dielectric_dependent_pbe0_with_vibrations": 5.356}, "cations": {"Ca": {"anions_around": 5.538, "median_bond_angstrom": 2.411}, "Si": {"anions_around": 4.0, "median_bond_angstrom": 1.675}}, "largest_force_left_ev_angstrom": 0.051, "structure_from_learned_potential": {"lattice_angstrom": [[12.219, 0.0, 0.0], [0.0, 12.219, 0.0], [0.0, 0.0, 12.219]], "sites_fractional": [["O", 0.023, 0.7702, 0.9771], ["O", 0.246, 0.9193, 0.3098], ["O", 0.9654, 0.9754, 0.9944], ["O", 0.5368, 0.8355, 0.7031], ["Ca", 0.2108, 0.4042, 0.0606], ["O", 0.0438, 0.0786, 0.6943], ["Ca", 0.9302, 0.4571, 0.8688], ["O", 0.9011, 0.9661, 0.3275], ["Ca", 0.8395, 0.0312, 0.1484], ["N", 0.3505, 0.2655, 0.3388], ["O", 0.3206, 0.4843, 0.9406], ["O", 0.5408, 0.5846, 0.1319], ["Si", 0.4726, 0.7025, 0.1081], ["N", 0.6305, 0.9782, 0.526], ["Ca", 0.4829, 0.2218, 0.6826], ["O", 0.2247, 0.6118, 0.0854], ["Ca", 0.8474, 0.8484, 0.9106], ["Ca", 0.3263, 0.9189, 0.1311], ["Ca", 0.3214, 0.7833, 0.381], ["Ca", 0.7299, 0.6436, 0.0865], ["Si", 0.6669, 0.1094, 0.4922], ["Si", 0.8628, 0.643, 0.4763], ["Si", 0.9076, 0.0301, 0.4425], ["Ca", 0.2043, 0.9933, 0.6273], ["O", 0.8808, 0.3283, 0.0328], ["Ca", 0.0958, 0.1026, 0.9292], ["Si", 0.6366, 0.7122, 0.3709], ["O", 0.5787, 0.5914, 0.3505], ["Ca", 0.2614, 0.4916, 0.4135], ["O", 0.945, 0.8838, 0.7457], ["O", 0.6016, 0.1311, 0.3608], ["Ca", 0.0898, 0.9991, 0.28], ["N", 0.3762, 0.7228, 0.2042], ["N", 0.9048, 0.7061, 0.5989], ["Si", 0.0487, 0.8851, 0.0476], ["O", 0.015, 0.1127, 0.4338], ["Si", 0.8928, 0.5735, 0.6596], ["Ca", 0.7063, 0.8216, 0.6209], ["N", 0.3986, 0.9147, 0.5384], ["N", 0.5557, 0.8049, 0.0712], ["O", 0.9001, 0.2806, 0.6804], ["O", 0.7387, 0.6919, 0.46], ["Si", 0.5903, 0.5149, 0.24], ["Si", 0.9891, 0.8185, 0.6207], ["N", 0.5333, 0.3902, 0.254], ["O", 0.2562, 0.1498, 0.5242], ["O", 0.8291, 0.0721, 0.722], ["N", 0.1228, 0.8051, 0.6357], ["O", 0.57, 0.373, 0.7763], ["O", 0.0421, 0.3811, 0.1867], ["N", 0.1637, 0.3451, 0.4644], ["Ca", 0.0885, 0.2507, 0.3145], ["Si", 0.9644, 0.6471, 0.0081], ["O", 0.8009, 0.1071, 0.4645], ["O", 0.3826, 0.3329, 0.5426], ["O", 0.4931, 0.9455, 0.3476], ["O", 0.406, 0.9884, 0.9497], ["O", 0.859, 0.5202, 0.5353], ["N", 0.3222, 0.4861, 0.2386], ["Si", 0.6549, 0.861, 0.153], ["Si", 0.3546, 0.0051, 0.8316], ["Ca", 0.0533, 0.2342, 0.5784], ["Si", 0.9367, 0.0033, 0.6802], ["N", 0.6397, 0.9975, 0.1795], ["Si", 0.2856, 0.6161, 0.2076], ["Si", 0.2834, 0.2733, 0.4737], ["Ca", 0.5386, 0.7727, 0.877], ["O", 0.0055, 0.5275, 0.71], ["O", 0.6352, 0.6084, 0.9059], ["N", 0.6319, 0.2229, 0.5625], ["O", 0.1996, 0.6403, 0.3109], ["N", 0.6823, 0.7718, 0.2592], ["N", 0.7849, 0.545, 0.7398], ["O", 0.7242, 0.7641, 0.7983], ["Si", 0.5478, 0.0436, 0.2687], ["O", 0.7163, 0.4956, 0.2032], ["Ca", 0.1616, 0.6204, 0.6979], ["Ca", 0.7224, 0.3758, 0.6521], ["Ca", 0.3372, 0.0469, 0.3907], ["Si", 0.9978, 0.2882, 0.1012], ["O", 0.4379, 0.0396, 0.7268], ["N", 0.3552, 0.2901, 0.1242], ["O", 0.1708, 0.9252, 0.0145], ["Ca", 0.5035, 0.4856, 0.9434], ["Si", 0.7479, 0.6362, 0.8382], ["N", 0.4308, 0.0863, 0.2048], ["Ca", 0.1614, 0.8341, 0.8379], ["O", 0.551, 0.7762, 0.4549], ["Ca", 0.5347, 0.1009, 0.0284], ["O", 0.7499, 0.1596, 0.0448], ["O", 0.9216, 0.1747, 0.8842], ["O", 0.411, 0.6694, 0.9877], ["Ca", 0.6924, 0.3219, 0.1521], ["Si", 0.5258, 0.9093, 0.4734], ["O", 0.9661, 0.18, 0.1715], ["Ca", 0.0327, 0.5619, 0.2382], ["O", 0.0358, 0.538, 0.9927], ["N", 0.2253, 0.6708, 0.854], ["Si", 0.3332, 0.187, 0.2125], ["O", 0.3349, 0.8833, 0.7633], ["O", 0.0264, 0.8696, 0.174], ["Si", 0.8513, 0.1967, 0.7669], ["O", 0.7742, 0.8553, 0.0854], ["Si", 0.4362, 0.9111, 0.6713], ["O", 0.6125, 0.3427, 0.9916], ["Si", 0.3961, 0.3709, 0.2307], ["O", 0.9356, 0.6519, 0.3702], ["Ca", 0.8794, 0.7921, 0.2572], ["N", 0.7546, 0.2675, 0.8433], ["Si", 0.6154, 0.2896, 0.8694], ["Ca", 0.528, 0.2996, 0.4241], ["O", 0.5457, 0.1792, 0.8625], ["O", 0.2376, 0.0618, 0.8162], ["O", 0.9225, 0.6571, 0.1347], ["Si", 0.8217, 0.2285, 0.9615], ["O", 0.2114, 0.1333, 0.2285], ["N", 0.8514, 0.6437, 0.9305], ["N", 0.9261, 0.9392, 0.5548], ["O", 0.0888, 0.2701, 0.0075], ["Si", 0.2851, 0.6117, 0.9569]]}, "structure_after_r2scan": {"lattice_angstrom": [[12.165, -0.045, 0.098], [-0.045, 12.326, -0.079], [0.098, -0.079, 12.097]], "sites_fractional": [["O", 0.0232, 0.7722, 0.9727], ["O", 0.2445, 0.9204, 0.3113], ["O", 0.9664, 0.9755, 0.9983], ["O", 0.53, 0.8316, 0.7055], ["Ca", 0.2201, 0.3941, 0.0631], ["O", 0.0457, 0.0744, 0.6986], ["Ca", 0.9286, 0.4619, 0.8655], ["O", 0.8994, 0.9689, 0.3236], ["Ca", 0.835, 0.0349, 0.1461], ["N", 0.3543, 0.2645, 0.3406], ["O", 0.3208, 0.4803, 0.9399], ["O", 0.5415, 0.5842, 0.1345], ["Si", 0.4712, 0.6995, 0.1118], ["N", 0.6268, 0.977, 0.5294], ["Ca", 0.4764, 0.2243, 0.6872], ["O", 0.2227, 0.6048, 0.0884], ["Ca", 0.8486, 0.8481, 0.9089], ["Ca", 0.3299, 0.9148, 0.1302], ["Ca", 0.3034, 0.7816, 0.3867], ["Ca", 0.7287, 0.6463, 0.0846], ["Si", 0.6636, 0.1067, 0.4962], ["Si", 0.8657, 0.6452, 0.4707], ["Si", 0.9059, 0.0296, 0.4422], ["Ca", 0.2087, 0.9939, 0.6316], ["O", 0.8806, 0.3321, 0.0289], ["Ca", 0.0954, 0.1037, 0.9251], ["Si", 0.6372, 0.7136, 0.3711], ["O", 0.5792, 0.5931, 0.3537], ["Ca", 0.2604, 0.4859, 0.4152], ["O", 0.9469, 0.882, 0.7437], ["O", 0.598, 0.1273, 0.3654], ["Ca", 0.0904, 0.0001, 0.2798], ["N", 0.3739, 0.7175, 0.2102], ["N", 0.9069, 0.7063, 0.5952], ["Si", 0.0511, 0.8858, 0.0463], ["O", 0.0133, 0.1127, 0.4342], ["Si", 0.8927, 0.5744, 0.6537], ["Ca", 0.7025, 0.8215, 0.6188], ["N", 0.395, 0.9137, 0.5408], ["N", 0.5517, 0.8033, 0.0731], ["O", 0.9024, 0.2755, 0.6782], ["O", 0.7419, 0.6953, 0.4565], ["Si", 0.5922, 0.5164, 0.2421], ["Si", 0.9916, 0.818, 0.6166], ["N", 0.5375, 0.3914, 0.257], ["O", 0.2578, 0.1494, 0.5278], ["O", 0.8287, 0.0683, 0.7213], ["N", 0.1263, 0.804, 0.6306], ["O", 0.5702, 0.3743, 0.778], ["O", 0.0422, 0.3833, 0.1846], ["N", 0.1639, 0.3393, 0.4654], ["Ca", 0.0807, 0.2528, 0.315], ["Si", 0.9625, 0.651, 0.0033], ["O", 0.7984, 0.104, 0.4673], ["O", 0.3816, 0.3326, 0.546], ["O", 0.4934, 0.9404, 0.348], ["O", 0.4072, 0.9935, 0.9536], ["O", 0.8612, 0.5229, 0.5269], ["N", 0.323, 0.4792, 0.236], ["Si", 0.6524, 0.8612, 0.1524], ["Si", 0.3575, 0.0156, 0.8353], ["Ca", 0.0603, 0.2279, 0.5823], ["Si", 0.9377, 0.0003, 0.6799], ["N", 0.6384, 0.9971, 0.1782], ["Si", 0.2865, 0.609, 0.2103], ["Si", 0.284, 0.2715, 0.4753], ["Ca", 0.5376, 0.7702, 0.8789], ["O", 0.0052, 0.5295, 0.7043], ["O", 0.6347, 0.6099, 0.9048], ["N", 0.6295, 0.2207, 0.5672], ["O", 0.1983, 0.6309, 0.3149], ["N", 0.681, 0.7732, 0.2579], ["N", 0.7834, 0.5446, 0.7347], ["O", 0.7235, 0.7638, 0.7949], ["Si", 0.5466, 0.0402, 0.2711], ["O", 0.7193, 0.5008, 0.2034], ["Ca", 0.1631, 0.6196, 0.6935], ["Ca", 0.7234, 0.3717, 0.6544], ["Ca", 0.3386, 0.0448, 0.3938], ["Si", 0.9964, 0.2917, 0.098], ["O", 0.4475, 0.0392, 0.7298], ["N", 0.3663, 0.2826, 0.1241], ["O", 0.1736, 0.9258, 0.0088], ["Ca", 0.5047, 0.4864, 0.9429], ["Si", 0.747, 0.6373, 0.8336], ["N", 0.4278, 0.0814, 0.2114], ["Ca", 0.1638, 0.827, 0.8372], ["O", 0.5533, 0.7758, 0.4602], ["Ca", 0.5275, 0.1125, 0.0349], ["O", 0.7463, 0.1652, 0.0468], ["O", 0.9191, 0.1727, 0.8839], ["O", 0.4107, 0.6639, 0.9908], ["Ca", 0.6991, 0.3279, 0.1531], ["Si", 0.5233, 0.907, 0.475], ["O", 0.9597, 0.1862, 0.1688], ["Ca", 0.0347, 0.5665, 0.2245], ["O", 0.033, 0.5423, 0.9899], ["N", 0.2312, 0.6666, 0.8521], ["Si", 0.3345, 0.1847, 0.2158], ["O", 0.3276, 0.8956, 0.7656], ["O", 0.0342, 0.8652, 0.174], ["Si", 0.8506, 0.1932, 0.765], ["O", 0.7725, 0.8556, 0.0827], ["Si", 0.4352, 0.9128, 0.6741], ["O", 0.6176, 0.3495, 0.9929], ["Si", 0.4013, 0.3673, 0.2316], ["O", 0.9395, 0.6566, 0.3633], ["Ca", 0.8787, 0.7955, 0.2551], ["N", 0.7527, 0.2648, 0.8411], ["Si", 0.6145, 0.2922, 0.8711], ["Ca", 0.53, 0.2978, 0.4272], ["O", 0.5386, 0.186, 0.8679], ["O", 0.2488, 0.0845, 0.8177], ["O", 0.9181, 0.6623, 0.1304], ["Si", 0.8196, 0.2306, 0.9605], ["O", 0.209, 0.1371, 0.2295], ["N", 0.8513, 0.6463, 0.9243], ["N", 0.9279, 0.938, 0.5521], ["O", 0.0895, 0.2708, 0.0043], ["Si", 0.2848, 0.6064, 0.9577]]}, "run_times": ["r²SCAN and HSE06 on the channel's crystal in our DFT code (4 atoms): 11 s on 16 vCPUs (Intel Xeon).", "melt, quench and vibrations of the glass with PET-MAD, 6 runs (120 atoms): 1,123 to 2,894 s each on 4 vCPUs (AMD EPYC, Intel Xeon).", "r²SCAN relaxation of the glass in our DFT code, 6 runs (120 atoms): 176 to 477 s each on 16 vCPUs (Intel Xeon).", "levels of the glass in our DFT code, once with HSE06 and twice with dielectric-dependent PBE0, 6 runs (120 atoms): 323 to 515 s each on 16 vCPUs (Intel Xeon).", "melt and quench of the insulator on the channel with PET-MAD, 10 runs (300 atoms): 971 to 1,404 s each on 16 vCPUs (AMD EPYC, Intel Xeon).", "r²SCAN relaxation of the stack in our DFT code, 10 runs (390 atoms): 422 to 1,479 s each on 16 vCPUs (Intel Xeon)."]}